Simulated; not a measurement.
{"formula": "Cs2NpS2Cl2", "space_group": "I4/mmm", "property": "orbital make-up of the electronic states", "method": {"name": "r²SCAN+rVV10, with Löwdin's projections of the states", "program": "our DFT code", "known_error": "In our tests on 61 crystals, our DFT code and VASP agreed within 0.05 eV on a centre and 1 point on a share nine times in ten, but another choice of orbitals often changes a share by 10 to 60% of itself, and typically moves a centre by 0.1 eV, or by 0.3 for an early metal's d and 0.7 for a metal's p."}, "notes": ["Our DFT code projects the states on free atoms' orbitals, made orthogonal by Löwdin's method, and our own script averages over energy, so counts and shares are approximate.", "A shell's centre is the mean energy of the middle 80% of its filled states, over all its element's atoms, and its marks are the means around their 10% and 90% points. Its count includes its share of the bonds, so a formally empty shell has one too.", "Energies are from the valence-band top, and states are counted down to −12 eV, or −17 for Cs 5p, Np 6d, S 3p and Cl 3p. A shell may have gaps between its marks, so its centre is a mean and needn't be a level. Weight in a distant band can pull a mark far out, and the centre too.", "In reality the 5f states of Np are much changed by spin–orbit coupling and by correlation, which are left out, so their figures are only a rough guide.", "The shares of the highest filled and the lowest empty state are means over any states that are degenerate with them. Those within 0.3 eV can differ, since a flatter band nearby can outweigh that state.", "The rest of the states lies in shells that aren't named, such as most elements' outer s, or in no orbital, as between the atoms. Most metals' empty p shells aren't projected on, so their neighbours' counts and shares take in part of that weight.", "The empty d shell of Cs isn't projected on, so the other atoms' shares take in part of that weight.", "The d shell of Np is wide enough to take in part of the neighbours' states, so its weight in the filled states can be too high.", "These states are calculated without spin–orbit coupling, which would split Cs 5p.", "The remaining notes are on the crystal's structure and ground state.", "A partly filled 5f shell has several states in r²SCAN, and a calculation can end in one that is up to 0.1 eV per atom above the lowest, with another gap and another ranking of the magnetic orders.", "The ground state's moments on neptunium are the spins alone, without the orbital moments that spin–orbit coupling brings. The real moments on neptunium, and their order, may be quite different, or they may vanish.", "r²SCAN puts the filled 5f levels of neptunium too high and the empty ones too low, so the real gap may be much wider than r²SCAN's.", "r²SCAN+rVV10 can choose the wrong magnetic order, or give one to a crystal that really has none."], "caution": "The crystal's structure or ground state is in some doubt; see the notes after the results.", "values": {"filled_shells": {"Cs 5p": {"electrons_per_atom": 6.0, "centre_eV": -7.95, "lower_mark_eV": -8.1, "upper_mark_eV": -7.8}, "Np 6d": {"electrons_per_atom": 2.3, "centre_eV": null, "lower_mark_eV": null, "upper_mark_eV": -1.6}, "Np 5f": {"electrons_per_atom": 3.9, "centre_eV": -0.94, "lower_mark_eV": -2.3, "upper_mark_eV": -0.2}, "S 3p": {"electrons_per_atom": 4.7, "centre_eV": -1.8, "lower_mark_eV": -3.3, "upper_mark_eV": -0.7}, "Cl 3p": {"electrons_per_atom": 5.6, "centre_eV": -3.28, "lower_mark_eV": -4.0, "upper_mark_eV": -2.7}}, "shares_within_0.3_eV_of_the_valence_band_top_percent": {"Np 5f": 48, "S 3p": 47, "Np 6d": 2, "Cl 3p": 1, "the rest": 2}, "shares_within_0.3_eV_of_the_conduction_band_bottom_percent": {"Np 5f": 85, "S 3p": 8, "Cl 3p": 1, "Np 6d": 1, "the rest": 4}, "shares_of_the_highest_filled_state_percent": {"S 3p": 99, "the rest": 1}, "shares_of_the_lowest_empty_state_percent": {"Np 5f": 92, "S 3p": 3, "Cl 3p": 1, "the rest": 4}}, "structure": {"cell": {"a": 5.261, "c": 17.358}, "sites": [["Cs", "4e", 0, 0, 0.358], ["Np", "2a", 0, 0, 0], ["S", "4c", 0, 0.5, 0], ["Cl", "4e", 0, 0, 0.1574]], "relaxed_in": "r²SCAN+rVV10", "starting_structure": "a calculated one from the Alexandria database"}, "ground_state": {"method": "r²SCAN+rVV10", "program": "our DFT code", "energy_above_hull_meV_per_atom": 53, "magnetic_order": "antiferromagnetic", "kind_of_order_is_decided_in_this_method": false}, "notes_on_the_results": {"notes": ["Part of Np 6d lies far down, among the s bands, which pull its lower mark down to −12.7 eV, and can pull its centre too, which comes out at −4.56 eV, so neither is given as a value.", "The highest energy at which Cs 5p holds most of the states is −7.79 eV, and the next band begins 3.55 eV above that.", "The remaining notes are on the crystal's structure and ground state.", "The magnetic order is undecided, since the states that were compared may fill their orbitals differently."]}, "run_times": {"this_property": ["Our DFT code, r²SCAN+rVV10 single point with density of states (14 atoms, 108 k-points, 726-point k-mesh for the density of states, spin-polarised): 3.2 min on 16 vCPUs (Intel Xeon)."]}}